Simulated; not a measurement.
{"formula": "YAgGe", "space_group": "P-62m", "property": "orbital make-up of the electronic states", "method": {"name": "r²SCAN, with Löwdin's projections of the states", "program": "our DFT code", "known_error": "In our tests on 61 crystals, our DFT code and VASP agreed within 0.05 eV on a centre and 1 point on a share nine times in ten, but another choice of orbitals often changes a share by 10 to 60% of itself, and typically moves a centre by 0.1 eV, or by 0.3 for an early metal's d and 0.7 for a metal's p."}, "notes": ["Our DFT code projects the states on free atoms' orbitals, made orthogonal by Löwdin's method, and our own script averages over energy, so counts and shares are approximate.", "A shell's centre is the mean energy of the middle 80% of its filled states, over all its element's atoms, and its marks are the means around their 10% and 90% points. Its count includes its share of the bonds, so a formally empty shell has one too.", "Energies are from the Fermi level, and states are counted down to −12 eV, or −17 for Y 4d, Ge 4s and Ge 4p. A shell may have gaps between its marks, so its centre is a mean and needn't be a level. Weight in a distant band can pull a mark far out, and the centre too.", "Densities of states are of both spins, and are converged to about 5%, except beside narrow peaks and in dips. Those at the Fermi level are averaged over about 0.1 eV, so beside a steep edge they take in its tail.", "The rest of the states lies in shells that aren't named, such as most elements' outer s, or in no orbital, as between the atoms. Most metals' empty p shells aren't projected on, so their neighbours' counts and shares take in part of that weight.", "The d shell of Y is wide enough to take in part of the neighbours' states, so its weight in the filled states and at the Fermi level can be too high."], "caution": "The crystal's structure or ground state is in some doubt; see the notes after the results.", "structure": {"cell": {"a": 7.144, "c": 4.206}, "sites": [["Y", "3f", 0.4147, 0, 0], ["Ag", "3g", 0.7493, 0, 0.5], ["Ge", "1a", 0, 0, 0], ["Ge", "2d", "1/3", "2/3", 0.5]], "relaxed_in": "r²SCAN", "starting_structure": "a calculated one from the Materials Project"}, "values": {"filled_shells": {"Y 4d": {"electrons_per_atom": 2.1, "centre_eV": -2.61, "lower_mark_eV": -7.5, "upper_mark_eV": -0.7}, "Ag 4d": {"electrons_per_atom": 9.7, "centre_eV": -5.33, "lower_mark_eV": -6.0, "upper_mark_eV": -4.2}, "Ge 4s": {"electrons_per_atom": 1.4, "centre_eV": -8.9, "lower_mark_eV": -9.7, "upper_mark_eV": -4.5}, "Ge 4p": {"electrons_per_atom": 3.4, "centre_eV": -2.6, "lower_mark_eV": -5.7, "upper_mark_eV": -0.9}}, "states_at_the_fermi_level_per_eV_per_atom": 0.1, "mean_states_per_eV_per_atom_in_ranges_from_the_fermi_level": {"−1.5 to 0 eV": 0.41, "−0.3 to 0 eV": 0.1, "0 to 0.3 eV": 0.11, "0 to 1.5 eV": 0.47}, "shares_at_the_fermi_level_percent": {"Y 4d": 68, "Ge 4p": 20, "Ag 4d": 4, "Ge 4s": 1, "the rest": 7}, "states_at_the_fermi_level_per_eV_per_atom_of_its_element": {"Y 4d": 0.21, "Ag 4d": 0.014, "Ge 4s": 0.002, "Ge 4p": 0.062}}, "ground_state": {"method": "r²SCAN", "program": "our DFT code", "energy_above_hull_meV_per_atom": 0, "magnetic_order": "none"}, "notes_on_the_results": {"notes": ["Within 1.5 eV of the Fermi level the density of states, per eV and atom and averaged over about 0.1 eV, is highest (0.88) at the lower end of that range. Within 1.5 eV of the Fermi level it is lowest (0.088) at −0.05 eV.", "The remaining notes are on the crystal's structure and ground state.", "Learned potentials relaxed some other structures of this formula and put them higher, and DFT didn't calculate them, so one may still be lower."]}, "run_times": {"this_property": ["Our DFT code, r²SCAN single point with density of states (9 atoms, 324 k-points, 1,936-point k-mesh for the density of states): 24 s on 16 vCPUs (AMD EPYC)."]}}